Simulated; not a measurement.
{"material": "amorphous SiO₂/largely crystalline HfO₂ with an oxide layer of 50% Mg and 50% Sc, at 10.9×10¹⁴ cations/cm²", "family": "thinner and thicker dipole layers between amorphous silica and largely crystalline hafnia", "design": {"dopant": "Sc", "codopant": "Mg", "share": 50, "cations": 12}, "added_cations_1e14_per_cm2": {"Mg": 5.44, "Sc": 5.44}, "method": "Learned potentials made this structure. NEP89 quenched the two films, and PET-MAD relaxed them, and then, with every mass set to 25 u, melted the middle of the stack at 5000 K, held it at 3200 K for 4.5 ps, cooled it to 1400 K in 9 ps and then to 100 K, and relaxed it. r²SCAN at 500 eV (PAW, Γ point, dipole correction) then relaxed it for up to 12 steps, towards 0.12 eV/Å. Atoms tagged 0 stayed where the potentials put them, and those tagged 2 moved as one body. The undoped stacks' and crystalline oxides' values were calculated beforehand in the DFT code, with the same PAW files. A threshold shift is the vacuum step of a blank, which is the same stack with a layer of HfO₂, less this stack's. The blank's layer has as many cations as this one. What HSE06 adds to the blank is taken from a blank with eight. No cell was tested for whether bonds still join the silica to the hafnia.", "check_against_measurements": "At this dose the method failed its check. With La, Al and Y, mean shifts from the blank were 0.37 V off, where predicting no shift gives 0.29, though the three came out in the measured order. From the stack with no layer, which wasn't the check's zero, they were 0.20 V off. The measured values were interpolated or scaled from other doses, and the other elements and quantities are unchecked at this one. Measured with Mg alone, in other stacks: −0.2 V (Ritzenthaler et al., ICICDT 2015) and −0.5 V (Sato et al., VLSI Symposium 2008), both at unknown doses. Measured with Sc alone, in other stacks: −0.05 V for a whole film of its oxide, with fixed charge taken out (Adachi et al., ECS Transactions 11(4), 157, 2007).", "limits": "There is no silicon channel, gate metal or fixed charge, and the layer was put at the interface by hand. The potentials have no explicit long-range electrostatics. PET-MAD's energies favour large dipoles more than r²SCAN's do, so it probably exaggerates differences between layers. The slab's free faces can set its gap. The melt's height is fixed by an assumed volume for each oxide, which the added thickness mostly repeats.", "note": "This is one small glass. Its step scatters from glass to glass by 0.6 to 1.2 V, depending on the layer, so only the mean of many is a prediction. A state's shares are as the DFT code divides it among the atoms, and another division would give other shares.", "zero_of_the_shifts": "The blank only adds HfO₂ to HfO₂, which should shift nothing, yet its vacuum step lies 0.41 ± 0.05 V from that of the stack with no layer, for an unknown cause. So the zero of these shifts is unsure by about that much, and those from the blank were mostly more negative than the measured ones.", "threshold_shift_of_all_cells_V": {"mean": -0.558, "standard_error": 0.078, "cells": 127, "mean_from_the_stack_with_no_layer": -0.146}, "r2SCAN": {"vacuum_step_hafnia_less_silica_eV": -0.219, "slab_gap_eV": 4.3, "highest_filled_state_shares": {"Si": 0.0, "O": 0.95, "Hf": 0.04, "Mg": 0.0, "Sc": 0.0}, "lowest_empty_state_shares": {"Si": 0.09, "O": 0.52, "Hf": 0.17, "Mg": 0.06, "Sc": 0.16}, "threshold_shift_V": -1.507, "largest_force_left_eV_per_angstrom": 0.118, "dopants": {"Mg": {"effective_coordination_number": 4.06, "oxygen_bond_angstrom": 2.03, "share_of_its_oxygens_on_Si": 0.58, "share_of_its_oxygens_on_Hf": 0.46}, "Sc": {"effective_coordination_number": 5.12, "oxygen_bond_angstrom": 2.097, "share_of_its_oxygens_on_Si": 0.66, "share_of_its_oxygens_on_Hf": 0.45}}, "Si_O_Si_bridges": 37, "oxygens_on_one_Si": 22, "O_O_bonds": 0}, "structure_from_the_learned_potentials": {"cell_angstrom": [10.5, 10.5, 29.0], "elements": "Si Si O O O O Si Si O Si Si Si O O Si O O O O O Si Si Si O Si Si O O Si Si O Si O O O O O Si Si O O O O O O O O O O O Si O Si O O O Si O O O Si O O O O O O O O Si Si O O O O O O O O Hf Hf O Hf Hf O O Hf O O Hf Hf O O O Hf O O O O O O O Hf O O Hf Hf Hf Hf O O Hf Hf O O O Hf Hf O O O O O O Hf O O Hf Hf O O O O Hf O O Hf O O O Hf O Hf O O Mg O O O Mg O O O Mg Sc Sc Sc O Sc O O O O O O Sc Mg O Sc Mg Mg", "tags": "010100010111011111010101011000001110111100011011101101011010000110011010122222112222222112211212121211111112222112212221112122121212211111221111111111111111111111111111111", "positions_angstrom": [[0.085, 1.847, 6.218], [1.035, 8.104, 9.197], [5.733, 1.923, 8.88], [2.361, 5.116, 11.32], [9.48, 2.924, 5.587], [9.494, 8.159, 6.158], [8.336, 3.964, 6.214], [1.926, 8.462, 12.04], [6.788, 7.422, 5.928], [3.135, 3.673, 11.333], [5.772, 0.893, 10.188], [1.934, 9.672, 14.619], [6.843, 3.628, 5.639], [6.061, 8.723, 11.781], [4.742, 8.899, 10.921], [2.08, 2.624, 11.997], [4.457, 10.451, 10.425], [8.182, 6.526, 16.214], [8.656, 5.58, 6.109], [5.331, 5.072, 14.785], [0.212, 9.227, 6.509], [1.575, 5.468, 12.743], [4.4, 2.756, 8.485], [6.926, 10.345, 9.822], [8.275, 7.118, 6.59], [8.831, 7.616, 9.589], [1.248, 8.807, 10.623], [4.267, 8.167, 5.147], [3.259, 9.254, 5.897], [3.869, 7.798, 8.265], [1.657, 8.867, 5.786], [5.261, 3.991, 5.9], [6.152, 1.606, 11.587], [6.156, 5.654, 12.337], [2.61, 8.049, 18.213], [4.216, 2.88, 5.275], [3.513, 8.389, 11.863], [9.766, 2.759, 14.74], [5.586, 4.514, 13.276], [3.687, 3.29, 9.856], [1.594, 2.156, 5.669], [10.28, 0.24, 6.022], [2.362, 7.375, 8.693], [4.766, 7.968, 9.58], [6.274, 7.718, 14.662], [8.092, 7.309, 8.21], [8.851, 1.411, 9.536], [0.041, 4.896, 12.522], [4.585, 1.446, 13.748], [3.715, 9.208, 7.467], [6.08, 1.701, 13.232], [8.337, 6.792, 10.871], [5.203, 6.975, 5.826], [4.266, 3.813, 12.519], [8.313, 3.641, 7.794], [8.796, 10.495, 11.876], [8.451, 0.038, 10.314], [0.012, 2.103, 7.819], [10.377, 6.941, 9.427], [4.516, 6.73, 7.265], [3.172, 1.799, 5.946], [5.078, 5.465, 5.2], [3.427, 1.845, 7.557], [1.39, 7.093, 12.726], [9.872, 3.655, 9.958], [3.462, 0.288, 5.389], [4.916, 3.97, 7.512], [1.507, 9.652, 13.049], [7.124, 0.782, 14.087], [9.313, 2.744, 8.688], [7.769, 7.88, 15.289], [0.502, 9.185, 8.127], [5.557, 9.68, 20.035], [4.248, 4.352, 22.041], [1.771, 2.596, 23.798], [4.58, 6.102, 23.852], [9.83, 2.594, 23.853], [1.771, 6.099, 23.799], [0.036, 7.993, 17.965], [9.173, 6.277, 18.224], [3.137, 9.598, 22.325], [7.02, 9.6, 23.797], [5.725, 7.848, 23.427], [0.473, 4.344, 23.428], [4.247, 0.85, 22.041], [1.72, 7.849, 21.84], [0.472, 7.845, 23.427], [2.572, 0.66, 17.998], [9.677, 2.092, 13.254], [0.476, 0.845, 23.428], [8.388, 9.597, 22.325], [8.319, 4.373, 18.066], [3.23, 6.292, 16.472], [9.5, 0.846, 22.04], [4.141, 6.115, 18.471], [6.97, 7.845, 21.84], [5.283, 0.677, 17.98], [1.771, 9.597, 23.798], [7.999, 0.773, 18.164], [7.022, 6.1, 23.8], [8.174, 6.124, 20.065], [0.042, 0.793, 18.125], [6.84, 4.365, 19.632], [3.066, 4.38, 18.234], [0.838, 3.338, 17.653], [1.346, 7.764, 19.771], [1.608, 4.081, 19.664], [3.136, 6.101, 22.326], [5.722, 0.848, 23.428], [4.579, 9.598, 23.852], [7.018, 2.597, 23.797], [4.097, 9.685, 18.607], [9.285, 9.66, 18.57], [9.83, 6.095, 23.85], [1.72, 4.348, 21.842], [6.38, 2.586, 16.44], [8.387, 2.595, 22.326], [8.387, 6.096, 22.325], [4.577, 2.601, 23.853], [8.101, 9.658, 20.214], [2.817, 2.491, 20.206], [9.47, 1.438, 15.681], [9.498, 4.344, 22.041], [8.025, 2.617, 20.181], [3.137, 2.6, 22.325], [6.97, 0.847, 21.841], [0.295, 2.583, 20.033], [5.722, 4.349, 23.429], [1.247, 1.594, 16.662], [6.967, 4.349, 21.842], [2.852, 6.192, 20.144], [1.72, 0.85, 21.84], [9.498, 7.847, 22.038], [6.616, 7.899, 19.767], [6.578, 3.246, 13.496], [0.491, 6.013, 16.144], [6.653, 0.973, 19.679], [8.028, 7.983, 18.333], [4.248, 7.85, 22.039], [9.83, 9.595, 23.852], [1.442, 0.881, 19.788], [0.382, 5.902, 19.365], [1.567, 7.647, 16.497], [5.611, 6.083, 19.948], [5.659, 4.8, 17.759], [9.578, 5.852, 14.748], [2.174, 0.722, 14.954], [5.606, 2.747, 19.486], [8.145, 9.391, 15.77], [0.097, 2.895, 11.745], [0.851, 3.037, 15.057], [2.999, 8.513, 15.068], [0.285, 9.546, 19.982], [9.797, 5.426, 10.748], [4.71, 2.7, 17.598], [6.965, 4.388, 16.157], [2.967, 2.472, 14.06], [0.67, 9.234, 15.552], [2.041, 4.528, 16.265], [8.846, 4.05, 15.056], [5.165, 7.956, 18.188], [3.157, 2.798, 16.109], [2.851, 9.652, 20.213], [8.701, 7.5, 13.931], [9.095, 9.171, 9.739], [7.105, 7.317, 12.557], [7.346, 0.826, 16.244], [2.313, 4.928, 14.059], [8.96, 0.158, 13.814], [4.503, 6.962, 15.076], [9.369, 2.534, 18.643]]}, "structure_after_r2SCAN": {"cell_angstrom": [10.5, 10.5, 29.0], "elements": "Si Si O O O O Si Si O Si Si Si O O Si O O O O O Si Si Si O Si Si O O Si Si O Si O O O O O Si Si O O O O O O O O O O O Si O Si O O O Si O O O Si O O O O O O O O Si Si O O O O O O O O Hf Hf O Hf Hf O O Hf O O Hf Hf O O O Hf O O O O O O O Hf O O Hf Hf Hf Hf O O Hf Hf O O O Hf Hf O O O O O O Hf O O Hf Hf O O O O Hf O O Hf O O O Hf O Hf O O Mg O O O Mg O O O Mg Sc Sc Sc O Sc O O O O O O Sc Mg O Sc Mg Mg", "tags": "010100010111011111010101011000001110111100011011101101011010000110011010122222112222222112211212121211111112222112212221112122121212211111221111111111111111111111111111111", "positions_angstrom": [[0.085, 1.847, 6.218], [1.039, 8.105, 9.173], [5.733, 1.923, 8.88], [2.198, 5.293, 11.152], [9.48, 2.924, 5.587], [9.494, 8.159, 6.158], [8.336, 3.964, 6.214], [1.946, 8.577, 11.958], [6.788, 7.422, 5.928], [3.008, 3.861, 11.17], [5.746, 0.899, 10.172], [1.766, 10.0, 14.372], [6.843, 3.628, 5.639], [6.025, 8.911, 11.739], [4.709, 8.949, 10.873], [1.967, 2.808, 11.839], [4.405, 10.481, 10.351], [7.961, 6.694, 16.018], [8.656, 5.58, 6.109], [5.167, 5.355, 14.546], [0.212, 9.227, 6.509], [1.468, 5.641, 12.614], [4.4, 2.756, 8.485], [6.925, 10.39, 9.792], [8.275, 7.118, 6.59], [8.828, 7.704, 9.568], [1.278, 8.874, 10.54], [4.267, 8.167, 5.147], [3.259, 9.254, 5.897], [3.869, 7.798, 8.265], [1.657, 8.867, 5.786], [5.261, 3.991, 5.9], [6.082, 1.656, 11.545], [6.123, 5.815, 12.137], [2.25, 8.341, 17.884], [4.216, 2.88, 5.275], [3.523, 8.36, 11.817], [9.528, 3.012, 14.462], [5.463, 4.723, 13.075], [3.606, 3.386, 9.749], [1.594, 2.156, 5.669], [10.28, 0.24, 6.022], [2.362, 7.375, 8.693], [4.783, 7.984, 9.563], [6.118, 7.989, 14.543], [8.092, 7.309, 8.21], [8.87, 1.468, 9.623], [-0.078, 5.102, 12.455], [4.409, 1.649, 13.637], [3.715, 9.208, 7.467], [5.921, 1.869, 13.164], [8.314, 6.902, 10.847], [5.203, 6.975, 5.826], [4.171, 4.028, 12.296], [8.313, 3.641, 7.794], [8.702, 10.46, 11.928], [8.427, 0.077, 10.361], [0.012, 2.103, 7.819], [10.357, 6.984, 9.411], [4.516, 6.73, 7.265], [3.172, 1.799, 5.946], [5.078, 5.465, 5.2], [3.427, 1.845, 7.557], [1.337, 7.273, 12.706], [9.88, 3.732, 9.882], [3.462, 0.288, 5.389], [4.916, 3.97, 7.512], [1.625, 9.914, 12.773], [6.918, 0.953, 14.075], [9.313, 2.744, 8.688], [7.602, 8.09, 15.179], [0.502, 9.185, 8.127], [5.122, 9.973, 19.711], [3.81, 4.633, 21.706], [1.333, 2.877, 23.464], [4.142, 6.382, 23.518], [9.392, 2.875, 23.519], [1.334, 6.38, 23.465], [-0.32, 8.224, 17.576], [8.805, 6.508, 18.007], [2.699, 9.879, 21.991], [6.582, 9.881, 23.463], [5.287, 8.128, 23.093], [0.036, 4.625, 23.094], [3.81, 1.13, 21.707], [1.282, 8.13, 21.505], [0.035, 8.126, 23.092], [2.246, 0.954, 17.703], [9.397, 2.272, 13.024], [0.038, 1.126, 23.094], [7.95, 9.878, 21.991], [7.962, 4.607, 17.796], [2.949, 6.587, 16.18], [9.062, 1.127, 21.706], [3.774, 6.402, 18.194], [6.532, 8.126, 21.506], [4.994, 0.879, 17.556], [1.333, 9.878, 23.464], [7.648, 1.076, 17.841], [6.584, 6.381, 23.465], [7.772, 6.361, 19.781], [-0.294, 1.045, 17.798], [6.437, 4.622, 19.334], [2.728, 4.67, 17.95], [0.513, 3.65, 17.346], [0.976, 8.07, 19.436], [1.204, 4.335, 19.33], [2.699, 6.382, 21.991], [5.285, 1.128, 23.093], [4.141, 9.878, 23.518], [6.58, 2.878, 23.463], [3.71, 9.958, 18.262], [8.892, 9.917, 18.164], [9.393, 6.376, 23.516], [1.282, 4.629, 21.508], [6.001, 2.867, 16.184], [7.949, 2.876, 21.992], [7.95, 6.377, 21.991], [4.139, 2.882, 23.519], [7.675, 9.955, 19.844], [2.408, 2.76, 19.869], [9.38, 1.694, 15.449], [9.06, 4.624, 21.707], [7.623, 2.878, 19.863], [2.7, 2.881, 21.991], [6.532, 1.128, 21.507], [-0.112, 2.846, 19.686], [5.284, 4.63, 23.094], [0.908, 1.914, 16.374], [6.53, 4.63, 21.508], [2.472, 6.516, 19.824], [1.282, 1.131, 21.506], [9.061, 8.127, 21.704], [6.212, 8.196, 19.447], [6.4, 3.426, 13.353], [0.318, 6.272, 15.699], [6.29, 1.221, 19.369], [7.661, 8.211, 18.062], [3.811, 8.13, 21.704], [9.392, 9.876, 23.518], [1.045, 1.14, 19.457], [0.021, 6.177, 19.071], [1.244, 7.939, 16.154], [5.229, 6.376, 19.651], [5.315, 5.061, 17.493], [9.371, 6.013, 14.449], [1.869, 1.055, 14.693], [5.212, 2.975, 19.196], [7.998, 9.582, 15.742], [0.013, 2.95, 11.624], [0.598, 3.372, 14.743], [2.818, 8.916, 14.982], [-0.143, 9.796, 19.614], [9.698, 5.48, 10.667], [4.343, 2.992, 17.333], [6.695, 4.626, 15.933], [2.805, 2.743, 13.868], [0.375, 9.494, 15.071], [1.796, 4.822, 15.977], [8.569, 4.262, 14.811], [4.809, 8.239, 17.847], [2.868, 3.069, 15.873], [2.431, 9.908, 19.872], [8.554, 7.76, 13.833], [9.097, 9.252, 9.708], [7.048, 7.482, 12.451], [6.629, 0.993, 16.119], [2.288, 5.039, 13.842], [8.802, 0.303, 13.884], [4.338, 7.253, 14.92], [8.952, 2.764, 18.314]]}, "run_times": ["melt and quench of 2 cells with the learned potential PET-MAD, 64 runs (171 atoms): 2,186 to 6,576 s each on 4 vCPUs (AMD EPYC, Intel Xeon).", "r²SCAN relaxation, 127 runs (171 atoms): 106 to 808 s each on 16 vCPUs (AMD EPYC, Intel Xeon).", "HSE06 single point, 4 runs (171 atoms): 643 to 748 s each on 16 vCPUs (AMD EPYC)."]}